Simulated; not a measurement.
{"film": "amorphous InGaZnO₄ of low density (4.75 g/cm³)", "defect": "an oxygen vacancy", "series": "Oxygen vacancies in amorphous InGaZnO₄ of low density (4.75 g/cm³), from site to site", "method": "Plane-wave PAW DFT in our DFT code, at the one k-point (¼, ¼, ¼) and at the film's own fixed lattice. r²SCAN found the structures, with the middle of a smooth cutoff at 330 eV in the searches and then at 540 eV. HSE06, DD-PBE0 and HISS are single points at those structures, at 510 eV. DD-PBE0 has 1/ε∞ = 0.337 of exact exchange, by the film's calculated ε∞, and HISS is a double range-separated hybrid. An even number of electrons was relaxed without spin, and then tested for a lower magnetic state in r²SCAN, but in the hybrids only at saddles with a narrow gap. \"HSE06, relaxed\" is no single point, but has each structure converged again in HSE06. At each charge DFT relaxed starting structures about the site, and for a full shell that stayed there a learned potential proposed more. The lowest form at the site was taken, which needn't be the lowest in the cell. Where hops were searched, it then settled, step by step, into any lower minimum that it reaches with its electrons kept, either over less than 0.2 eV or, if that minimum is no hop away, by a way no higher than its lowest hop. Values are for the settled form unless they say otherwise. A vacancy lies at that O site of the perfect film which is left over when all O are matched to those by the least movement, so it can move while trapped electrons stay on some of the same metals. An ionised one often settles at another site, and its main level then includes that move. Annealing, which wasn't done, would let an ionised one find lower sites and the glass close up further about it, and so raise its levels. A formation energy has the Fermi level at the conduction edge, counts O from ½O₂ and H from ½H₂ at rest, and has Kumagai and Oba's correction for a charge's images. A level (q/q′) is the Fermi level at which those charges tie. Levels are counted from the same method's conduction edge in the perfect cell, with its atoms at rest, so a negative one is in the gap and a positive one in the band. That edge is at Γ, from a 2×2×2 mesh. Electrons that spread over more than a quarter of the atoms are the band's, and give no value. Atoms' shares and charges, lengths and harmonic wavenumbers are r²SCAN's. A free energy adds the ideal gas and three modes for each atom that comes or goes, and no other change in the film's vibrations or edges. To see whether the glass itself had relaxed, each full shell's form was undone, with any missing O put back in the best of up to 25 holes. A form one hop away wasn't, and may include such a gain. It's the end of one of the lowest few hops, and others may end lower. In, Ga and Zn count as bonded to O within 2.65, 2.35 and 2.5 Å, and to H within 2.45, 2.2 and 2.25. A bond to O is broken or made if it passes that by 0.15 Å on both sides. Coordinates are in Å from the O, the vacant site, the H or the middle of two H.", "film's_making": "The film is modelled by 8 cubic, periodic and stoichiometric cells of 168 atoms, with no surface and no hydrogen of their own. A learned potential cooled each from a melt, at 10 K/ps from 1,900 to 700 K, in a swollen box that it then released, which left it less dense, with wider voids. r²SCAN relaxed the cells to zero pressure, though a cube keeps a shear stress of about 1 GPa, and aged them: it put a vacancy (neutral, and +2) or a proton at each O, or a hydride beside each metal atom, relaxed, undid that and relaxed again, and kept any form that was over 0.04 eV lower with no O–O or metal–metal bond. A wider search can still find lower ones. A sputtered or ALD film isn't made so, and its structure may differ.", "known_errors": "At 34 sites r²SCAN's search was repeated with twice the effort and another seed. Of their 60 forms, 49 kept their energy within 0.05 eV. Seven came out lower, by up to 0.4 eV (about 30% of r²SCAN's gap), and four higher, by up to 0.75. Forms in five compositions were relaxed again in cells eight times as large, in r²SCAN at the lower cutoff and with no new search. Some bare vacancies then gave their electrons to the band, and fell by 0.4 to 1.5 eV (30% of r²SCAN's gap or more), so the small cell can hold forms that a film wouldn't. They were all three neutral ones whose filled level lay within 0.3 eV of the conduction edge, three of 13 from there to 0.7, and seven of nine at +1 within 0.6, but none of 13 deeper forms. With electrons kept at the defect, 39 levels moved by 0.05 eV (root mean square; 4% of that gap), and 81 formation energies by 0.06, but 20 others, in which more than five atoms move over 0.5 Å, by 0.18 (15%). At the same structures, 16 r²SCAN levels differed in VASP by 0.04 eV, and 40 formation energies by 0.07 (root mean squares; 3 and 5% of the gap). From each method's conduction edge, 29 levels lay on average 0.57 eV higher in r²SCAN than in the RPA with G₀W₀'s edge, and 0.40 higher in HSE06 (19 and 14% of G₀W₀'s gap). DD-PBE0's and HISS's differed from the RPA's by 2 and 5% of it (root mean squares), though their gaps are 17% wider. Where the ionised vacancy barely stays at its site, how far it settles depends on the search. ", "lab_check": "We found no measured thermodynamic level or formation energy of this defect in an amorphous film, so those and their trends with composition are unchecked. In crystalline ZnO, each method makes the vacancy deep, with no stable +1 charge, as is observed. Its filled level's depth there was 32% (1.0 eV) less than its absorption peak's energy in HSE06, which misses our bar of 0.8 eV, and 9 to 11% less in DD-PBE0 and HISS. With no bar set, 53 neutral vacancies' filled levels in amorphous InGaZnO₄ were compared with the mean optical depths of states in two sorts of transistor, which were put down to vacancies only by comparison with DFT. On average HSE06's were 17 and 31% too shallow, DD-PBE0's 36 and 13% too deep, and HISS's within 15%. HSE06's gap of amorphous InGaZnO₄ is 21% under measured ones, and DD-PBE0's and HISS's are 8 to 9% over.", "cell": {"atoms": "In24 Ga24 Zn24 O96", "side_Å": 13.92, "film's_density_g/cm³": 4.75}, "site": "cell 1, site 143 (In3), an O that was chosen at random, apart from its cell's others", "that_O_in_the_perfect_film": {"its_metals_(and_how_many_O_each_has)": "In at 2.11 Å (5 O), In at 2.14 Å (5 O), In at 2.26 Å (5 O)", "Bader_charge_e": -1.26, "electron's_potential_energy_over_the_mean_at_O_eV": 0.49, "atoms_within_3.5_Å_xyz": "O 0.00 0.00 0.00; In -0.24 0.84 -1.91; In -0.94 1.13 1.55; In -1.38 -1.78 0.15; O -2.05 -0.58 1.67; O -1.79 -1.14 -1.88; Zn 2.61 1.48 -0.43; O 1.36 2.20 -1.60; O -2.19 2.45 0.42; O 0.45 -0.60 -3.27; O 0.37 2.88 1.85"}, "cell's_gap_eV": {"r²SCAN": 1.61, "HSE06": 2.76, "DD-PBE0": 4.31, "HISS": 3.64, "HSE06, relaxed": 2.82}, "calculated_static_permittivity_in_the_correction": 8.0, "charges": [{"charge": "+2", "starting_structures": "21, of which 1 went to another place or bonding", "film's_change": {"furthest_move": "O by 1.17 Å", "move_over_0.5_Å": "9 O, 1 Ga, 5 Zn and 2 In", "bonds_broken": "1 In–O, 2 Ga–O and 4 Zn–O", "bonds_made": "3 In–O, 1 Ga–O and 5 Zn–O"}, "atoms_within_3.5_Å_xyz": "O -1.62 -0.73 -1.76; In -0.37 0.96 -2.28; O -1.97 -0.57 1.47; In -1.32 1.31 1.80; O 1.15 2.04 -1.36; In -2.18 -1.96 -0.08; Zn 2.73 1.46 -0.50; O -2.06 2.40 0.20; O 0.25 2.77 2.00; O 0.47 -0.60 -3.40", "formation_energy_eV": {"r²SCAN": 3.18, "HSE06": 3.54, "DD-PBE0": 4.96, "HISS": 4.64}, "of_which_the_images'_correction_in_r²SCAN_eV": 0.47}, {"charge": "+1", "starting_structures": "3, of which 1 gave electrons to the conduction band", "trapped_electrons": {"of_the_highest_filled_level": "In with 4 O has 17% (and gains 0.27 e), In with 4 O has 17% (and gains 0.25 e)", "closest_of_those_metals": "In–In at 3.64 Å, against 3.55 in the perfect film"}, "film's_change": {"furthest_move": "In by 0.92 Å", "move_over_0.5_Å": "1 In", "bonds_made": "1 In–O"}, "trapped_electrons'_Kohn–Sham_level_eV": {"r²SCAN": -0.66, "HSE06": -1.05, "DD-PBE0": -2.24, "HISS": -1.41, "HSE06, relaxed": -1.19}, "formation_energy_eV": {"r²SCAN": 3.54, "HSE06": 3.61, "DD-PBE0": 4.32, "HISS": 4.22, "HSE06, relaxed": 3.65}, "of_which_the_images'_correction_in_r²SCAN_eV": 0.16}, {"charge": "0", "starting_structures": "30", "trapped_electrons": {"of_the_highest_filled_level": "In with 3 O has 21% (and gains 0.61 e), In with 4 O has 18% (and gains 0.48 e)", "closest_of_those_metals": "In–In at 2.96 Å, against 3.55 in the perfect film"}, "film's_change": {"furthest_move": "In by 0.95 Å", "move_over_0.5_Å": "1 In", "bonds_made": "1 In–O"}, "atoms_within_3.5_Å_xyz": "In -0.12 0.98 -1.59; In -0.94 1.17 1.25; O -2.12 -0.53 1.25; O -1.87 -1.09 -1.98; In -2.26 -2.03 -0.11; O 0.53 -0.53 -2.95; O 1.57 2.30 -1.60; Zn 2.86 1.64 -0.44; O 0.41 2.95 1.81", "trapped_electrons'_Kohn–Sham_level_eV": {"r²SCAN": -0.74, "HSE06": -1.29, "DD-PBE0": -2.55, "HISS": -1.74, "HSE06, relaxed": -1.38}, "formation_energy_eV": {"r²SCAN": 3.12, "HSE06": 2.92, "DD-PBE0": 2.97, "HISS": 3.16, "HSE06, relaxed": 2.92}, "a_lower_form_one_hop_away": {"hop": "the vacancy moves", "barrier_in_r²SCAN_eV": 0.77, "formation_energy_eV": {"r²SCAN": 2.79, "HSE06": 2.58, "DD-PBE0": 2.69, "HISS": 2.89, "HSE06, relaxed": 2.56}}}], "level_(+2/0)_from_the_conduction_edge_eV": {"r²SCAN": -0.03, "HSE06": -0.31, "DD-PBE0": -0.99, "HISS": -0.74}, "that_level_with_the_lower_forms_one_hop_away_eV": {"r²SCAN": -0.2, "HSE06": -0.48, "DD-PBE0": -1.13, "HISS": -0.88}, "stable_charge_at_the_conduction_edge,_before_any_hop": {"r²SCAN": "0", "HSE06": "0", "DD-PBE0": "0", "HISS": "0"}, "those_methods_agree_on_it": true, "levels_with_every_charge_at_the_chosen_site_eV": {"(+2/+1)": {"r²SCAN": 0.36, "HSE06": 0.07, "DD-PBE0": -0.64, "HISS": -0.42}, "(+1/0)": {"r²SCAN": -0.42, "HSE06": -0.69, "DD-PBE0": -1.35, "HISS": -1.06, "HSE06, relaxed": -0.73}}, "correlation_energy_U_there,_the_second_electron's_level_less_the_first's_eV": {"r²SCAN": -0.78, "HSE06": -0.76, "DD-PBE0": -0.71, "HISS": -0.64}, "notes": ["At charge +2, relaxing in HSE06 led to another structure, with a move of 0.7 Å, so that has no value.", "At charge +2, it settled further once its search was pooled with another in this cell.", "At charge +2, the film doesn't go back once the defect is undone, but in r²SCAN stays 0.13 eV over where it began."], "note_on_the_runs": "A run of rough relaxations has up to four, with the time of all and the steps of the longest.", "run_times": ["rough r²SCAN relaxations of a search, in our DFT code, 26 runs (167 to 168 atoms): 105 to 969 s each on 8 vCPUs (AMD EPYC).", "relaxations with a learned potential, and not DFT, 2 runs (167 atoms): 7 to 8 s each on one shared H100.", "rough r²SCAN relaxations of a search, in our DFT code, 7 runs (168 atoms): 295 to 1,348 s each on 4 vCPUs (AMD EPYC, AMD EPYC 9755, Intel Xeon).", "r²SCAN relaxation and single point, in our DFT code, 4 runs (167 to 168 atoms): 274 to 364 s each on 8 vCPUs (AMD EPYC, AMD EPYC 9755).", "single points in HSE06, DD-PBE0, HISS, with the search for lower states, in our DFT code (167 atoms): 72 s on one H100.", "HSE06 relaxation and single point, in our DFT code (167 atoms): 25 s on one H100.", "single points in HSE06, DD-PBE0, HISS, with the search for lower states, in our DFT code, 3 runs (167 to 168 atoms): 41 to 112 s each on one H200.", "HSE06 relaxation and single point, in our DFT code, 3 runs (167 to 168 atoms): 22 to 64 s each on one H200.", "the molecule O₂ in each method, in our DFT code (2 atoms): 75 s on one H200.", "r²SCAN force constants by finite differences, in our DFT code (168 atoms): 350 s on 8 vCPUs (AMD EPYC).", "rough r²SCAN relaxations of a search, in our DFT code (168 atoms): 8 s on one H200.", "r²SCAN relaxation and single point, in our DFT code (168 atoms): 14 s on one H200.", "single points in r²SCAN, HSE06, DD-PBE0, HISS, with the search for lower states, in our DFT code (168 atoms): 162 s on one H200.", "single points in HSE06, with the search for lower states, in our DFT code (168 atoms): 43 s on one H200."]}